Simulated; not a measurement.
{"formula": "CdS", "space_group": "F-43m", "property": "the elastic constants, and the bulk, shear and Young's moduli", "method": {"name": "small strains, starting from the crystal as relaxed in r²SCAN", "program": "our DFT code", "run_in": "r²SCAN", "as_run": ["Our DFT code strained the relaxed crystal, in r²SCAN."], "in_general": "The cell is strained slightly along each independent direction, its atoms are relaxed, and the elastic constants are read from the stresses, in the ground state's own method and magnetic order. The moduli are Hill's means for a dense polycrystal at 0 K. They say how a perfect crystal gives at first, and nothing of when it yields or breaks. Our DFT code, VASP or ABINIT gives the forces and stresses, and our own scripts fit the constants to them. Outside our DFT code they also relax the atoms, and they correct VASP's stress for its cutoff."}, "notes": ["Our DFT code strained the relaxed crystal, in r²SCAN."], "values": {"bulk_modulus_in_GPa": 60, "shear_modulus_in_GPa": 17, "Young's_modulus_in_GPa": 47}, "structure": {"cell": {"a": 5.878}, "sites": [["Cd", "4a", 0, 0, 0], ["S", "4c", 0.25, 0.25, 0.25]], "relaxed_in": "r²SCAN", "starting_structure": "a measured one from the Crystallography Open Database"}, "notes_on_the_results": {"notes": ["Elastic constants in GPa (atoms relaxed under strains of about 1%): C₁₁ = 72.7, C₁₂ = 54.3, C₄₄ = 25.8.", "A polycrystal, by Hill's mean: bulk modulus 60.5 GPa, shear modulus 17.1 GPa, Young's modulus 46.8 GPa, Poisson's ratio 0.37."]}, "run_times": {"this_calculation": ["Our DFT code, r²SCAN relaxation in a fixed cell for the elastic constants, 2 runs (2 atoms, 7×7×7 k-mesh, 3 steps): 15 s each on 4 vCPUs (Intel Xeon)."]}}